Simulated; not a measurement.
{"formula": "ZrS2", "space_group": "R-3m", "property": "Seebeck coefficient against doping and temperature", "of": {"carriers": "holes"}, "method": {"name": "Boltzmann equation at a constant relaxation time, on r²SCAN's bands with spin–orbit coupling and without rVV10", "program": "The DFT code and BoltzTraP2 26.3.1", "known_error": "In our only tests with gaps over 1 eV in r²SCAN, on three oxides and TiCoSb, whose gaps reach 2.2 eV, it fell short of all 14 measured coefficients, typically by a third."}, "notes": ["BoltzTraP2 interpolated the bands from 395 k-points that symmetry leaves distinct, and misses further points near the edges by about 1 meV.", "Each mass is that of one parabolic band with as many holes and the same conductivity or Seebeck coefficient. Those are of the holes alone, and count the undoped crystal's own among them.", "The values without an axis are for grains of all orientations side by side.", "While one sign of carrier conducts, the coefficient depends on how the relaxation time changes with energy, and not on its length. The second set of values has scattering in proportion to the density of states, which in doped crystals missed measurements by more, nearly always falling short, and sometimes had the wrong sign.", "Doping only moves the Fermi level in the static crystal's bands, which is crude at 10²¹ per cm³. Phonon drag and polarons are left out, and whether the crystal can be so doped or so heated isn't calculated."], "caution": "Some of these results are doubtful; see the notes after them.", "values": {"net_doping_per_cm3": [1e+18, 1e+19, 1e+20, 1e+21], "seebeck_coefficient_microvolt_per_K": {"300 K": [606, 408, 210, 55], "600 K": [675, 477, 280, 108], "900 K": [545, 524, 329, 148]}, "seebeck_coefficient_with_scattering_by_density_of_states_microvolt_per_K": {"300 K": [600, 402, 205, 28], "600 K": [652, 454, 255, 68], "900 K": [454, 485, 290, 101]}, "seebeck_coefficient_by_axis_microvolt_per_K": {"a": {"300 K": [623, 425, 231, 80], "600 K": [716, 518, 321, 142], "900 K": [472, 568, 374, 184]}, "c": {"300 K": [600, 401, 202, 33], "600 K": [652, 454, 255, 71], "900 K": [614, 489, 291, 103]}}, "conductivity_over_relaxation_time_1e18_per_ohm_m_s": {"300 K": [0.03, 0.3, 3.0, 29], "600 K": [0.03, 0.3, 2.9, 28], "900 K": [0.035, 0.29, 2.9, 28]}, "conductivity_over_relaxation_time_by_axis_1e18_per_ohm_m_s": {"a": {"300 K": [0.013, 0.13, 1.3, 20], "600 K": [0.016, 0.16, 1.7, 22], "900 K": [0.025, 0.19, 2.0, 23]}, "c": {"300 K": [0.065, 0.65, 6.4, 46], "600 K": [0.056, 0.56, 5.5, 42], "900 K": [0.054, 0.48, 4.7, 37]}}, "undoped_seebeck_coefficient_microvolt_per_K": {"600 K": -258, "900 K": -172}, "undoped_seebeck_coefficient_with_scattering_by_density_of_states_microvolt_per_K": {"600 K": -469, "900 K": -279}, "undoped_seebeck_coefficient_by_axis_microvolt_per_K": {"a": {"600 K": -606, "900 K": -365}, "c": {"600 K": 316, "900 K": 201}}, "undoped_conductivity_over_relaxation_time_1e18_per_ohm_m_s": {"600 K": 0.00037, "900 K": 0.022}, "undoped_conductivity_over_relaxation_time_by_axis_1e18_per_ohm_m_s": {"a": {"600 K": 0.00034, "900 K": 0.022}, "c": {"600 K": 0.00041, "900 K": 0.023}}, "undoped_carriers_of_each_sign_per_cm3": {"600 K": 4700000000000000.0, "900 K": 2.9e+17}, "fermi_level_below_the_valence_band_top_eV": {"300 K": [-0.13, -0.07, 0.0, 0.16], "600 K": [-0.3, -0.18, -0.05, 0.14], "900 K": [-0.48, -0.3, -0.12, 0.12]}, "conductivity_mass_in_electron_masses": {"300 K": [0.93, 0.93, 0.93, 0.98], "600 K": [0.95, 0.95, 0.96, 0.99], "900 K": [0.98, 0.98, 0.98, 1.0]}, "seebeck_mass_in_electron_masses": {"300 K": [2.4, 2.4, 2.3, 1.8], "600 K": [2.0, 2.0, 2.0, 2.0], "900 K": [2.0, 2.0, 2.0, 2.0]}, "highest_power_factor_over_relaxation_time_1e10_W_per_m_K2_s": {"300 K": 14, "600 K": 33, "900 K": 61}, "doping_at_that_power_factor_per_cm3": {"300 K": 2e+20, "600 K": 6e+20, "900 K": 1e+21}, "seebeck_coefficient_at_that_power_factor_microvolt_per_K": {"300 K": 168, "600 K": 137, "900 K": 148}, "gap_of_these_bands_eV": 1.11}, "structure": {"cell": {"a": 3.679, "c": 17.975}, "sites": [["Zr", "3a", 0, 0, 0], ["S", "6c", 0, 0, 0.2532]], "relaxed_in": "r²SCAN+rVV10", "starting_structure": "a calculated one from the Alexandria database"}, "ground_state": {"method": "r²SCAN+rVV10", "program": "dft", "energy_above_hull_meV_per_atom": 8, "magnetic_order": "none"}, "notes_on_the_results": {"notes": ["The undoped crystal's own electrons and holes change the coefficient by 10 μV/K or more up to 10¹⁸ per cm³ at 900 K, and the second set's often at heavier doping and lower temperature too. Those values hang on the gap, and on giving electrons and holes the same relaxation time. r²SCAN usually makes a gap too narrow. HSE06 gives these bands a gap of 1.58 eV.", "The bands have a gap of 1.11 eV, against a gap of 1.11 eV without spin–orbit coupling.", "Within 0.3 eV of their top, the valence bands have maxima at a point near k = (0.07, 0.06, 0.01) (one valley), at Γ (one valley, 0.09 eV lower) and at Γ (one valley, 0.19 eV lower). Here k is in the reciprocal axes of the conventional cell. Valleys with a barrier of under 15 meV between them count as one.", "The undoped values hang on the gap, and the coefficient above all on the assumption that electrons and holes have the same relaxation time. At 600 K they hold only for a perfect crystal, since a real one's defects can outnumber so few carriers. At 600 K the coefficient can be tens of μV/K off, since the sums count no state over 18 kT from the Fermi level. At 300 K the gap is too wide for the sums to give them.", "The highest power factor is sought among the dopings of 10¹⁷ to 10²¹ per cm³ that give the coefficient the carriers' own sign, and leave the Fermi level within 0.5 eV of the gap. At 900 K it is still rising at one of those limits.", "The remaining notes are on the crystal's structure and ground state.", "The crystal lies 8 meV per atom above another structure of this formula, in space group P-3m1.", "At its size, the gap in r²SCAN+rVV10 is typically 20 to 40% too narrow, by our tests, and can be under half the real one."]}, "run_times": {"this_property": ["r²SCAN single point, 2 runs (3 atoms): 6 s (108 k-points) and 6 s (500 k-points) on 4 vCPUs (AMD EPYC).", "r²SCAN single point with band energies, 2 runs (3 atoms, 108 k-points): 4 s (bands at 16 k-points) and 8 s (bands at 99 k-points) on 4 vCPUs (AMD EPYC).", "r²SCAN+SOC single point with band energies (3 atoms, 108 k-points, bands at 58 k-points): 18 s on 4 vCPUs (Intel Xeon).", "r²SCAN+SOC single point with band energies, 2 runs (3 atoms, 108 k-points): 7 s (bands at 183 k-points) and 8 s (bands at 194 k-points) on 16 vCPUs (Intel Xeon).", "BoltzTraP2, band interpolation and Boltzmann transport (3 atoms, 5 bands, 395 irreducible k-points): 6 s on 4 vCPUs (AMD EPYC).", "BoltzTraP2, band interpolation and search for valleys (3 atoms, 5 bands, 395 irreducible k-points): 4 s on 4 vCPUs (AMD EPYC).", "Together these used 7.5 vCPU-minutes."]}}